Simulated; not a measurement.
{"material": "amorphous C₈₈H₁₂ at 3.004 g/cm³", "family": "covalent amorphous films", "design": {"base": "C", "second": "H", "second_percent": 12, "third": null, "third_percent": 0, "fourth": null, "fourth_percent": 0, "packing": 93}, "nominal_atomic_percent": {"C": 88.0, "H": 12.0}, "method": "One cell of this glass, which learned potentials quenched from the melt and DFT then relaxed. One cell's values scatter about the glass's. Springs hindered gas molecules from forming while it was hot, and where there is Si they also hinder any O from bonding to C or H. The density is an input. So fast a quench leaves far more dangling bonds than a real film has, and the composition may really crystallise or unmix. VASP then calculated the cells in r²SCAN+rVV10 at one k-point, without spin. A cell counts as relaxed if no force is over 0.15 eV/Å. A learned potential proposes how the ions follow a strain or a field, and directions in which it slides are pinned. That can leave one cell's modulus a fifth too high. The moduli are Voigt's averages, an upper bound. Neighbours are counted within 0.4 Å of the sum of their covalent radii but not across four-membered rings, and their means are over the atoms other than hydrogen. The mean bond length averages each kind of bond's median, and leaves out bonds to hydrogen. The formation energy is from the elements' crystals and molecules, whose runs had their own cutoff and k-meshes, with no correction. The electrons' responses are plain r²SCAN's. The spectrum is of independent electrons on a finer mesh, with the empty bands raised by HSE06's shift. The index is at 633 nm, from ε∞ in a finite field, with that spectrum's dispersion. A defect's absorption can pull a cell's index below √ε∞.", "check_against_measurements": {"summary": "Against measurements on deposited films, at their measured densities, this method's mean error, and its root-mean-square error in a change, were: Young's modulus 15% high and 31% (9 cases, and 4 with no value); index 31% high and 76% (10 cases, and 7 with no value); dielectric constant κ 4% low and 23% (13 cases, and 1 with no value). Over amorphous materials of all sorts, they were 1% high and 2% for 50 bond lengths, and 1% high and 13% for 53 coordination numbers. The index did no better than predicting no change. No formation energy or thermal conductivity was compared.", "properties": {"Young's modulus": {"bar": "missed, with an error in a change of 31%, against a bar of 22% and 143% for predicting no change", "least_change_taken_as_resolved": "37%"}, "dielectric constant κ": {"bar": "missed, with an error in a change of 23%, against a bar of 15% and 40% for predicting no change", "least_change_taken_as_resolved": "27%"}, "mean bond length": {"bar": "missed, with an error in a change of 2.7% among films, against a bar of 2% and 22% for predicting no change", "least_change_taken_as_resolved": "4%"}, "mean coordination number": {"bar": "missed, with an error in a change of 13% (15% among films), against a bar of 10% and 69% for predicting no change", "least_change_taken_as_resolved": "17%"}}, "failed": {"refractive index": "an error in a change of 76%, against a bar of 3.5% and 18% for predicting no change"}}, "atoms_in_the_cell": {"C": 94, "H": 12}, "density_g_per_cm3": 3.004, "youngs_modulus_gpa": 630.098, "mean_coordination": 3.66, "mean_bond_length_angstrom": 1.505, "formation_energy_ev_per_atom": 0.59, "pressure_gpa": 19.029, "bulk_modulus_gpa": 339.123, "shear_modulus_gpa": 264.674, "hse06_gap_between_levels_at_gamma_ev": 0.491, "failures": ["It gave no response to a field. The electrons didn't reach self-consistency."], "structure_from_the_learned_potential": {"cubic_cell_side_angstrom": 8.576, "positions_angstrom": {"C": [[8.38, 5.168, 5.169], [6.817, 5.402, 6.835], [2.925, 2.938, 6.655], [4.998, 0.014, 6.677], [1.17, 0.816, 3.795], [4.873, 2.082, 8.46], [1.824, 3.233, 5.597], [0.515, 2.685, 5.985], [4.549, 0.181, 5.268], [0.954, 2.237, 3.229], [3.657, 2.832, 0.49], [3.073, 4.596, 3.581], [0.199, 5.044, 0.277], [6.62, 1.125, 1.902], [7.318, 5.287, 2.834], [1.222, 7.624, 2.08], [8.401, 8.555, 3.693], [3.062, 2.404, 1.846], [1.757, 0.763, 5.191], [6.103, 5.734, 1.941], [7.027, 2.322, 7.259], [8.034, 6.149, 0.27], [0.069, 3.969, 1.172], [5.83, 7.61, 7.057], [1.143, 5.386, 4.893], [5.307, 4.329, 1.539], [6.24, 3.914, 0.406], [7.318, 0.87, 4.028], [7.795, 0.504, 1.323], [6.672, 6.772, 6.224], [6.037, 5.1, 8.052], [7.78, 4.602, 6.298], [6.535, 6.23, 0.48], [1.899, 7.133, 6.588], [8.178, 2.899, 3.264], [4.505, 4.695, 4.07], [4.762, 1.397, 4.072], [4.988, 3.632, 2.878], [4.539, 0.725, 7.979], [0.612, 1.302, 7.598], [7.94, 0.427, 6.173], [3.831, 6.96, 2.362], [6.265, 2.092, 5.955], [2.683, 2.297, 7.977], [8.485, 7.292, 4.506], [4.575, 4.808, 7.787], [3.693, 7.544, 0.917], [5.79, 2.55, 3.666], [8.371, 8.076, 2.296], [6.287, 6.321, 4.872], [6.036, 2.69, 8.299], [3.487, 8.153, 3.231], [0.162, 7.385, 8.366], [2.235, 7.673, 5.234], [3.621, 7.927, 4.69], [1.535, 2.228, 1.893], [7.548, 8.455, 0.007], [0.578, 7.271, 6.97], [7.535, 5.994, 4.199], [3.78, 5.561, 6.826], [2.656, 6.503, 0.246], [4.991, 8.316, 0.562], [2.07, 4.431, 4.738], [1.243, 2.253, 8.281], [7.763, 0.959, 7.564], [2.744, 6.371, 7.381], [8.075, 3.283, 6.674], [2.588, 0.105, 0.584], [6.194, 7.623, 8.52], [2.716, 2.051, 5.354], [6.964, 1.94, 3.07], [5.107, 6.033, 4.146], [8.094, 4.161, 2.47], [4.013, 4.376, 0.593], [7.014, 1.038, 5.294], [4.592, 3.697, 5.167], [8.123, 7.539, 5.976], [2.822, 5.225, 1.087], [3.544, 3.158, 3.045], [4.537, 0.567, 2.92], [3.748, 2.453, 4.412], [1.301, 6.741, 4.323], [5.969, 3.183, 5.007], [2.382, 1.043, 1.722], [2.1, 0.119, 2.808], [1.499, 6.397, 2.85], [1.52, 7.551, 0.616], [0.78, 2.825, 0.883], [5.372, 0.509, 1.819], [3.06, 0.794, 7.941], [3.991, 4.01, 6.528], [5.168, 6.494, 2.774], [2.821, 5.75, 2.524], [0.695, 1.186, 6.121]], "H": [[2.68, 0.346, 7.054], [6.657, 3.991, 4.938], [8.508, 1.309, 1.16], [0.76, 5.646, 2.636], [7.72, 7.214, 2.255], [1.526, 2.957, 3.776], [1.007, 5.004, 8.14], [8.065, 3.179, 4.301], [1.98, 4.584, 1.004], [4.318, 6.059, 6.027], [7.24, 3.86, 0.738], [5.282, 1.788, 6.265]]}}, "structure_relaxed_by_dft": {"cubic_cell_side_angstrom": 8.576, "positions_angstrom": {"C": [[8.358, 5.182, 5.176], [6.758, 5.395, 6.813], [2.938, 2.935, 6.642], [5.016, 0.025, 6.678], [1.178, 0.803, 3.808], [4.881, 2.096, 8.45], [1.824, 3.226, 5.578], [0.516, 2.685, 5.999], [4.562, 0.215, 5.252], [0.959, 2.216, 3.235], [3.663, 2.838, 0.493], [3.07, 4.601, 3.576], [0.166, 5.018, 0.2], [6.634, 1.153, 1.891], [7.303, 5.275, 2.825], [1.223, 7.625, 2.088], [8.404, 8.55, 3.701], [3.069, 2.397, 1.842], [1.777, 0.761, 5.204], [6.106, 5.767, 1.933], [7.029, 2.332, 7.258], [8.028, 6.142, 0.261], [0.085, 3.971, 1.143], [5.838, 7.617, 7.056], [1.135, 5.381, 4.879], [5.281, 4.345, 1.542], [6.217, 3.924, 0.424], [7.339, 0.892, 4.038], [7.808, 0.487, 1.327], [6.668, 6.771, 6.224], [6.015, 5.11, 8.06], [7.755, 4.622, 6.299], [6.53, 6.238, 0.482], [1.895, 7.12, 6.579], [8.21, 2.926, 3.28], [4.491, 4.715, 4.071], [4.756, 1.395, 4.1], [4.982, 3.644, 2.886], [4.552, 0.732, 7.983], [0.627, 1.292, 7.647], [7.939, 0.423, 6.187], [3.823, 6.949, 2.352], [6.267, 2.099, 5.961], [2.7, 2.305, 7.967], [8.488, 7.294, 4.516], [4.558, 4.809, 7.788], [3.697, 7.557, 0.908], [5.792, 2.543, 3.672], [8.366, 8.064, 2.306], [6.285, 6.359, 4.854], [6.031, 2.711, 8.289], [3.486, 8.133, 3.23], [0.165, 7.382, 8.37], [2.255, 7.656, 5.234], [3.665, 7.857, 4.694], [1.52, 2.194, 1.893], [7.549, 8.448, 0.014], [0.573, 7.25, 6.967], [7.514, 5.98, 4.196], [3.755, 5.553, 6.832], [2.637, 6.492, 0.254], [5.008, 8.317, 0.568], [2.05, 4.434, 4.716], [1.279, 2.247, 8.291], [7.762, 0.965, 7.576], [2.717, 6.352, 7.382], [8.076, 3.293, 6.675], [2.595, 0.098, 0.583], [6.208, 7.631, 8.515], [2.72, 2.057, 5.347], [6.983, 1.945, 3.09], [5.056, 6.077, 4.155], [8.093, 4.165, 2.457], [3.993, 4.38, 0.596], [7.002, 1.024, 5.3], [4.593, 3.707, 5.163], [8.113, 7.529, 5.984], [2.806, 5.228, 1.08], [3.536, 3.168, 3.046], [4.563, 0.521, 2.947], [3.754, 2.468, 4.401], [1.305, 6.737, 4.324], [5.972, 3.188, 5.004], [2.39, 1.039, 1.725], [2.111, 0.116, 2.814], [1.502, 6.401, 2.847], [1.519, 7.545, 0.618], [0.823, 2.859, 0.894], [5.416, 0.487, 1.848], [3.071, 0.801, 7.941], [3.99, 4.007, 6.532], [5.191, 6.564, 2.775], [2.823, 5.753, 2.518], [0.699, 1.176, 6.147]], "H": [[2.699, 0.364, 7.039], [6.662, 3.989, 4.904], [8.562, 1.226, 1.156], [0.747, 5.67, 2.626], [7.708, 7.206, 2.275], [1.58, 2.898, 3.763], [1.002, 4.991, 8.088], [8.084, 3.206, 4.319], [1.959, 4.588, 1.006], [4.262, 6.056, 6.006], [7.187, 3.834, 0.805], [5.283, 1.807, 6.268]]}}, "run_times": ["melt and quenches on learned NEPs in LAMMPS, and an anneal on PET-MAD-S 1.6, 6 runs (105 to 112 atoms): 6,331 to 8,435 s each on 4 vCPUs (AMD EPYC).", "r²SCAN+rVV10 relaxation in VASP, 5 runs (105 to 112 atoms): 239 to 781 s each on 16 vCPUs (AMD EPYC, Intel Xeon).", "r²SCAN response to a field in VASP (112 atoms): 1,168 s on 16 vCPUs (AMD EPYC).", "r²SCAN+rVV10 force constants in VASP (112 atoms): 645 s on 16 vCPUs (AMD EPYC).", "r²SCAN+rVV10 elastic constants in VASP, 5 runs (105 to 112 atoms): 457 to 1,356 s each on 16 vCPUs (AMD EPYC, Intel Xeon).", "HSE06 levels in VASP, 4 runs (106 to 112 atoms): 57 to 549 s each on 16 vCPUs (AMD EPYC, Intel Xeon).", "r²SCAN optical spectrum in VASP, 4 runs (106 to 112 atoms): 209 to 590 s each on 16 vCPUs (AMD EPYC).", "r²SCAN response to a field in VASP, with no result, 3 runs: 56 to 3,474 s each on 16 vCPUs (AMD EPYC)."]}